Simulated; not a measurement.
{"formula": "SrWO4", "space_group": "I4_1/a", "property": "the gap and the moments in a hybrid functional", "method": {"name": "a hybrid functional, starting from the crystal as relaxed in r²SCAN", "program": "dft", "settings": {"hybrid": "PBE0"}, "run_in": "PBE0", "as_run": ["The DFT code calculated the crystal as relaxed in r²SCAN, with no atom moved, in PBE0, which has 25% exact exchange at every range, with the rest of exchange and correlation from PBE."], "in_general": "Bands and any moments are made self-consistent in the hybrid from the ground state's magnetic order, with atoms held and without spin–orbit coupling. The less a crystal screens, the more exact exchange it needs. In our tests against 125 nonmagnetic solids' measured gaps, HSE06 was mostly nearer where PBE0 gave under 5 eV, which averaged 0.5 too wide. PBE0 was nearer above. Beyond 6.5 eV both fell short. The DFT code gives the levels and the moments, and our own scripts find the band edges among them."}, "notes": ["The DFT code calculated the crystal as relaxed in r²SCAN, with no atom moved, in PBE0, which has 25% exact exchange at every range, with the rest of exchange and correlation from PBE."], "values": {"band_gap_by_PBE0_in_eV": 6.85}, "structure": {"origin_choice": 2, "cell": {"a": 5.431, "c": 11.93}, "sites": [["Sr", "4a", 0, 0.25, 0.125], ["W", "4b", 0, 0.25, 0.625], ["O", "16f", 0.1411, 0.015, 0.7076]], "relaxed_in": "r²SCAN", "starting_structure": "a calculated one from the Materials Project"}, "notes_on_the_results": {"notes": ["Band gap (PBE0): 6.85 eV, direct, at Γ. r²SCAN's own gap is 4.97 eV, and direct."]}, "run_times": {"this_calculation": ["PBE0 single point with band energies (12 atoms, 32 k-points, bands at 3 k-points): 16 s on 16 vCPUs (Intel Xeon)."]}}